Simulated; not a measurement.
{"formula": "CdGa2Po4", "space_group": "I-4", "property": "spin–orbit splittings at the band edges", "method": {"name": "r²SCAN with spin–orbit coupling", "program": "dft", "known_error": "In our tests on 11 semiconductors with no atom heavier than tellurium, r²SCAN's split-off energies were typically 5% under the measured ones (in Carrier and Wei, arXiv:cond-mat/0403409), while its gaps are usually too narrow, and its spin splittings have had only one test against measurement (Sakano et al., arXiv:1205.3005)."}, "notes": ["The bands, and so the gap, were made self-consistent with spin–orbit coupling, with no atom moved.", "The remaining notes are on the crystal's structure and ground state.", "Nearly all the compounds of Po from which the hull is built are copies of like elements' compounds, so a missing competing phase is likelier than usual.", "Without spin–orbit coupling, the gap in r²SCAN+rVV10 of a compound of Pb, Bi or Po can be far wider than the real one, as it is in PbTe and Bi₂Te₃.", "With spin–orbit coupling a gap in r²SCAN+rVV10 is usually too narrow, so it needn't be nearer the real one than the gap without."], "structure": {"cell": {"a": 6.312, "c": 12.169}, "sites": [["Cd", "2a", 0, 0, 0], ["Ga", "2b", 0, 0, 0.5], ["Ga", "2c", 0, 0.5, 0.25], ["Po", "8g", 0.2187, 0.2555, 0.6406]], "relaxed_in": "r²SCAN+rVV10", "starting_structure": "a guess, made by putting other elements into another crystal's structure, with its cell estimated from like compounds, by learned potentials and a fit to DFT's volumes"}, "values": {"r²SCAN_gap_without_the_coupling_eV": 0.53, "r²SCAN_gap_with_the_coupling_eV": 0.0}, "ground_state": {"method": "r²SCAN+rVV10", "program": "dft", "energy_above_hull_meV_per_atom": 0, "magnetic_order": "none"}, "notes_on_the_results": {"notes": ["With the coupling any gap is under 0.05 eV in this functional, so there are no band edges to tell of."]}, "run_times": {"this_property": ["r²SCAN single point, 2 runs (7 atoms): 13 s (36 k-points) and 29 s (144 k-points) on 4 vCPUs (Intel Xeon).", "r²SCAN single point with band energies, 2 runs (7 atoms, 5×5×5 k-mesh): 28 s (bands at 3 k-points) and 77 s (bands at 80 k-points) on 4 vCPUs (Intel Xeon).", "r²SCAN+SOC single point with band energies (7 atoms, 75 k-points, with a search for the band edges over many further k-points): 10 min on 16 vCPUs (Intel Xeon).", "Together these used 2.9 vCPU-hours."]}}